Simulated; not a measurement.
{"formula": "La2TiO5", "space_group": "Pnma", "property": "point defect", "of": {"defect": "N on O's site", "site": ["O", "4c", 0.2618, 0.25, 0.3758]}, "method": {"name": "HSE06 supercell at one k-point, with the atoms held where r²SCAN left them after a search in PBEsol, and corrected for its size", "program": "VASP 6.6.1, with our DFT code for the band gap and the permittivities, and pydefect 0.10.1 for the correction", "known_error": "Only two deep acceptors' levels were checked, which were 0.06 and 0.13 eV deeper than measured."}, "notes": ["In such a compound of Ti, HSE06's gap may be too wide as well as too narrow, and the levels' depths err with it.", "The remaining notes are on the crystal's structure and ground state.", "In a wide-gap oxide of Ti, V, Nb, Ta, Mo or W, the gap in r²SCAN is typically 0 to 15% below the measured edge of absorption, by our tests."], "caution": "Some of these results are doubtful; see the notes after them.", "values": {"host_band_gap_eV": 5.12, "stable_charges": null, "transition_levels": [{"charges": "+3/+2", "above_valence_band_eV": 1.71, "below_conduction_band_eV": 3.41}, {"charges": "+2/0", "above_valence_band_eV": null, "below_conduction_band_eV": null}, {"charges": "0/-1", "above_valence_band_eV": 2.02, "below_conduction_band_eV": 3.1}]}, "structure": {"cell": {"a": 11.038, "b": 3.929, "c": 11.431}, "sites": [["La", "4c", 0.096, 0.25, 0.2157], ["La", "4c", 0.1364, 0.25, 0.5608], ["Ti", "4c", 0.1935, 0.25, 0.8722], ["O", "4c", 0.0385, 0.25, 0.8299], ["O", "4c", 0.2264, 0.25, 0.0337], ["O", "4c", 0.2618, 0.25, 0.3758], ["O", "4c", 0.2811, 0.25, 0.7298], ["O", "4c", 0.4915, 0.25, 0.102]], "relaxed_in": "r²SCAN", "starting_structure": "a measured one from the Crystallography Open Database"}, "ground_state": {"method": "r²SCAN", "program": "our DFT code", "energy_above_hull_meV_per_atom": 0, "magnetic_order": "none"}, "notes_on_the_results": {"notes": ["Charges from +3 to −1 were calculated, in a supercell of 96 atoms whose images lie 11.0 Å apart. There, at one mean-value k-point, away from Γ, VASP relaxed 18 defect structures with PBEsol, and then, with r²SCAN, the best at each charge that the defect held. A relaxation stops, often at its first step in the second functional, once it is predicted to gain under 4 meV more in the first or 8 meV in the second, and that gain is counted. One that runs out of steps may have up to 50 meV left. The size correction (after Kumagai and Oba) uses a static permittivity of 15 to 72 by axis. Of three sites it is on the one that is lowest at a charge of −1, by 0.49 and 0.88 eV in PBEsol. Its other charges were started only there, and on another site its levels may differ. Of the five sites that O has, only three were calculated.", "VASP then ran HSE06 on five of the defect's structures and on the perfect cell, with the atoms held. Those are the states that were stable in r²SCAN or might become so, and the hybrid hasn't tested any other charge. The valence-band top is the perfect cell's highest level, moved by r²SCAN's step from its k-point to the true top, and the gap of 5.1 eV is HSE06's by our DFT code.", "The study in r²SCAN has these doubts. The closed shell at a charge of +1 came out unstable beside a stable open one, from whose structure it wasn't started. So a lower form or spin of it may have been missed, and its energy and levels aren't settled. The hybrid ran only on its structures, so a level beside a charge of +1 isn't settled here either.", "As the Fermi level rises through the gap, the defect's charge seems to go from +3 to +2, then 0, then −1. (+3/+2) lies 1.71 eV above the valence-band top and 3.41 eV below the conduction-band bottom. (+2/0) isn't settled, and came out 1.99 eV above the valence-band top and 3.13 eV below the conduction-band bottom. It takes more than one electron at once (negative U), and there the charge +1 lies 0.10 eV higher. (0/−1) lies 2.02 eV above the valence-band top and 3.10 eV below the conduction-band bottom.", "Counting from the valence-band top, the study from r²SCAN's energies, in the same gap, has (+3/+2) at 1.54 eV; (+2/0) at 1.83 eV; (0/−1) at 2.04 eV. Not all of that study's levels are settled.", "At a charge of −1, it has 2 Ti at 1.92 Å and 2 La at 2.53 to 2.57 Å, where O had 2 Ti at 2.03 Å and 2 La at 2.53 to 2.59 Å. At a charge of 0, with one unpaired electron and 66% of the atoms' spin on one N, it has 2 Ti at 2.04 Å and 2 La at 2.66 to 2.76 Å, where O had 2 Ti at 2.03 Å and 2 La at 2.53 to 2.59 Å. At a charge of +2, with one unpaired electron and 86% of the atoms' spin on one N and one O, it has 1 O at 1.38 Å and 1 Ti at 2.00 Å, where O had 2 Ti at 2.03 Å and 2 La at 2.53 to 2.59 Å (of which 2 La are now 2.74 to 3.23 Å away and 1 Ti is now 2.44 Å away), and lies 0.6 Å off the site, and one O atom has moved 1.0 Å towards the defect's site. At a charge of +3, it has 2 O at 1.45 to 1.50 Å, 1 Ti at 2.10 Å and 1 La at 2.43 Å, where O had 2 Ti at 2.03 Å and 2 La at 2.53 to 2.59 Å (of which 1 La is now 2.98 Å away and 1 Ti is now 3.12 Å away), and lies 1.1 Å off the site, and one O atom has moved 1.1 Å towards the defect's site.", "No charge more positive than +3 was calculated, though it may reach one, so a level may be missing. Only the nearest neighbours are listed, so longer bonds may be left out."]}, "run_times": {"this_property": ["Our DFT code, r²SCAN single point (32 atoms, 20 k-points): 21 s on 4 vCPUs (AMD EPYC).", "Our DFT code, HSE06 single point with band energies (32 atoms, 12 k-points, bands at 2 k-points): 4.9 min on 16 vCPUs (AMD EPYC).", "Our DFT code, r²SCAN single point with band energies (32 atoms, 48 k-points, bands at 4 k-points): 12 s on 16 vCPUs (AMD EPYC).", "Our DFT code, r²SCAN DFPT Γ-point phonons, permittivity and Born charges with their ground state (32 atoms, 20 k-points, further k-points of its own for the field's response): 1.9 min on 16 vCPUs (AMD EPYC).", "pydefect, finite-size charge corrections, 23 runs: 2 to 5 s each on 4 vCPUs, summing to 82 s.", "Its runs, timed or not, include those on the perfect crystal, and the semilocal search for the defect's structures."]}}